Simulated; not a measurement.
{"formula": "AgBiCr2O8", "space_group": "I-4", "property": "point defect", "of": {"defect": "interstitial Cr"}, "method": {"name": "r²SCAN supercell at one k-point, searched from several starting structures in PBEsol, relaxed in VASP, given its energies by single points in our DFT code, corrected for its size, and set against HSE06's band edges", "program": "VASP 6.6.1 for the supercells' structures, with our DFT code for their energies, our DFT code for the band edges and the permittivity, and pydefect 0.10.1 for the correction", "known_error": "This sort of defect wasn't checked systematically, but donors' levels deeper than 0.1 eV were 0.4 eV from measured ones on average, and anion vacancies' 0.6 eV; formation energies were 0.5 eV off for Schottky and Frenkel pairs, nearly all in halides, and a like calculation of neutral oxygen vacancies was 0.8 eV off. All those tests but the oxygen vacancies' had VASP's energies for the supercells, and not our DFT code's. The cells weren't relaxed again in our DFT code, which would usually change the energies only slightly. A capture's relaxation and emission peak are more sensitive to that."}, "notes": ["Charges from +6 to 0 were calculated, in a supercell of 60 atoms whose images lie 9.9 Å apart. There, at one mean-value k-point, away from Γ, VASP relaxed 40 defect structures with PBEsol, and then, with r²SCAN, the best at each charge that the defect held. A relaxation stops, often at its first step in the second functional, once it is predicted to gain under 4 meV more in the first or 8 meV in the second, and that gain is counted. One that runs out of steps may have up to 50 meV left. The size correction (after Kumagai and Oba) uses a static permittivity taken as 139 to over 200 by axis. In our DFT code's perturbation theory with r²SCAN a polar vibration is imaginary, at 24i cm⁻¹, so the crystal has no static permittivity of its own, and that vibration is taken as real and very soft.", "The remaining notes are on the crystal's structure and ground state.", "The gap in r²SCAN is typically 20 to 30% too narrow, by our tests.", "With spin–orbit coupling a gap in r²SCAN is usually too narrow, so it needn't be nearer the real one than the gap without."], "caution": "Some of these results are doubtful; see the notes after them.", "structure": {"cell": {"a": 5.069, "c": 11.626}, "sites": [["Ag", "2a", 0, 0, 0], ["Bi", "2c", 0, 0.5, 0.25], ["Cr", "2b", 0, 0, 0.5], ["Cr", "2d", 0, 0.5, 0.75], ["O", "8g", 0.1232, 0.2398, 0.4201], ["O", "8g", 0.1295, 0.7435, 0.8259]], "relaxed_in": "r²SCAN", "starting_structure": "a measured one from the Crystallography Open Database"}, "values": {"host_band_gap_eV": 2.54, "stable_charges": [6, 5, 2, 1, 0], "further_charges_may_be_stable": true, "transition_levels": [{"charges": "+6/+5", "above_valence_band_eV": 0.18, "below_conduction_band_eV": 2.36}, {"charges": "+5/+2", "above_valence_band_eV": 1.47, "below_conduction_band_eV": 1.07}, {"charges": "+2/+1", "above_valence_band_eV": 1.81, "below_conduction_band_eV": 0.73}, {"charges": "+1/0", "above_valence_band_eV": 1.89, "below_conduction_band_eV": 0.65}], "formation_energy_with_fermi_level_at_valence_band_top_eV": {"+6": -5.74, "+5": -5.56, "+4": -3.92, "+3": -2.6, "+2": -1.14, "+1": 0.67, "0": 2.56}, "formation_energy_with_fermi_level_in_mid_gap_eV": 0.8, "growth_for_these_energies": {"chemical_potentials_from_elements_at_0_K_eV": {"Cr": -5.34}, "in_equilibrium_with": ["solid Ag₂CrO₄ from the Materials Project", "solid Bi₆Cr₂O₁₅ from the Materials Project", "solid CrO₂ from the Materials Project"]}, "unpaired_electrons": {"+6": null, "+5": 1, "+2": null, "+1": null, "0": 4}, "capture_of_a_carrier": {"charge_before": 2, "captures": "hole", "zero_phonon_line_eV": 1.46, "relaxation_energy_eV": 0.65, "mean_phonon_energy_meV": 51, "huang_rhys_factor": 12.7, "classical_barrier_to_nonradiative_capture_eV": 0.25, "emission_peak_if_radiative_eV": 0.81, "emission_width_at_300_K_eV": 0.49}}, "ground_state": {"method": "r²SCAN", "program": "our DFT code", "energy_above_hull_meV_per_atom": 0, "magnetic_order": "none"}, "notes_on_the_results": {"notes": ["Those differ slightly, which adds to the error of any difference between the runs, and can by itself fail a check.", "By its imaginary polar vibration the perfect crystal would distort at 0 K, and these numbers are for the undistorted form.", "Aligned by the mean electrostatic potential, HSE06's valence-band top lies 0.71 eV below r²SCAN's, and its conduction-band bottom 0.32 eV above r²SCAN's, whose gap is 1.52 eV with the supercell's settings. These values leave out spin–orbit coupling, which narrows the ground state's gap by 0.21 eV. Unless it is said below, a deep level stays put while those edges move, so its depth changes by that edge's shift.", "The formation energies and levels are from single points in our DFT code with r²SCAN, at the same k-point, on the structures that VASP relaxed: the perfect cell's and the defect's at charges of +6, +5, +4, +3, +2, +1 and 0. The elements' energies are our DFT code's too, as the chemical potentials are. The structures, the spins, the orbitals that decide which states count and the relaxation that follows a capture are VASP's. So are r²SCAN's own gap and band edges above, and the energy by which the perfect crystal traps a carrier, which therefore compares only roughly with the energies here.", "The level (+5/+2) takes more than one electron at once (negative U), and there the charge +4 lies 0.17 eV higher and +3 lies 0.01 eV higher.", "At a charge of +5, with one unpaired electron and 70% of the atoms' spin on one Cr, it has 4 O at 1.60 to 1.88 Å, and one Cr atom has moved 0.9 Å away from it. At a charge of +2, with two unpaired electrons and 67% of the atoms' spin on one Cr, it has 6 O at 1.91 to 2.05 Å. At a charge of +6, it has 5 O at 1.64 to 1.98 Å, and 2 O atoms have moved 0.9 to 1.0 Å off their sites. At a charge of +1, with one unpaired electron and 52% of the atoms' spin on one Cr, it has 6 O at 1.95 to 2.06 Å. At a charge of 0, with four unpaired electrons and 76% of the atoms' spin on three Cr, it has 6 O at 1.95 to 2.02 Å.", "By these energies the crystal can't form from O₂ at 1000 K and 1 bar (−1.10 eV for O), so the growth that needs the least of that gas is taken, whether or not it is the best. From its element at 0 K, whatever else that would form, it costs 5.34 eV less.", "At a charge of +2 the defect can capture a hole from the valence-band top, which frees 1.46 eV. The atoms then move, by 3.9 amu^½ Å in mass-weighted distance, and give 0.65 eV to phonons, so the emission peaks at 0.81 eV. Of that relaxation, 0.30 eV is the correction for the cell's size, mostly for the ions' polarisation beyond it. The motion and its forces are only those within the cell. By the forces that set off that motion, the phonons' mean energy is 51 meV, and so the Huang–Rhys factor is 13. That makes the band 0.43 eV wide at half its height in the cold, and 0.49 eV at 300 K. The two states' parabolas cross 0.25 eV up, which is the classical barrier to capture without light. Any error in HSE06's gap passes into these energies. This capture is at the level (+3/+2), 1.46 eV above the valence-band top and 1.08 eV below the conduction-band bottom. That isn't among the levels above, since the state at a charge of +3 misses being stable by 0.01 eV where it comes nearest. In that state, with three unpaired electrons and 88% of the atoms' spin on one Cr, it has 6 O at 1.95 to 2.05 Å. Stiff modes rule the phonons' mean energy, so the Huang–Rhys factor is a lower bound. This isn't the light of a transition within Cr's own d or f shells, which wasn't calculated. The hole is taken from its band's edge, though by this method it first traps itself in this crystal, by 0.42 eV, which would lower the zero-phonon line by as much. In our tests in GaN, this method's emission peaks were 0.15 to 0.9 eV too low.", "At a charge of +6 at least one starting structure didn't settle, or rearranged the whole cell, and is left out. Where Cr has a partly filled d or f shell, its levels are less sure, since r²SCAN misplaces such a shell. The spin isn't settled, since with two unpaired electrons the charge of +6 lies only about 0.13 eV higher than with none; and with four unpaired electrons the charge of +2 lies only about 0.05 eV higher than with two; and with three unpaired electrons the charge of +1 lies only about 0.01 eV higher than with one. No run was made at a negative charge, since the search stops where PBEsol shows no level of the defect's own for more electrons, so such a state isn't ruled out. That near the valence-band top, and at so high a charge, (+6/+5) may not lie in the gap at all, given the error of the correction for the cell's size. At a charge of +6 the correction for the cell's size is 1.6 eV. It takes the charge as a point, and hasn't been tested here at so high a charge, so what rests on that state is less sure than usual.", "With the Fermi level less than 1.11 eV above the valence-band top its energy is below zero, so it would form until it had pushed the Fermi level back.", "The size correction reaches 1.6 eV, so the energy at a charge of +6 is less sure. The level (+6/+5) lies inside r²SCAN's own valence band, and would leave the gap if it moved with that edge to HSE06's. By this method, the last hole at a charge of +6 is bound hardly more deeply, if at all, than one that traps itself in the perfect crystal, which gains 0.42 eV with its self-interaction avoided. So it may belong or pass to the host, and that charge may not be stable. The charge +1 is stable by only 0.04 eV, which is within this method's error, so it may not be stable at all. Only its likeliest places were calculated, so a lower one may have been missed. Only the nearest neighbours are listed, so longer bonds may be left out. In such a compound of Bi and Cr, HSE06's gap may be too wide as well as too narrow, and the levels' depths err with it. The edges' error also passes into the formation energies of charged states, and of those with a shallow or localised carrier."]}, "run_times": {"this_property": ["Our DFT code, r²SCAN single point (12 atoms, 75 k-points): 8 s on 4 vCPUs (Intel Xeon).", "Our DFT code, HSE06 single point with band energies (12 atoms, 75 k-points, bands at 5 k-points): 2.1 min on 16 vCPUs (Intel Xeon).", "Our DFT code, r²SCAN single point with band energies (12 atoms, 128 k-points, bands at 4 k-points): 11 s on 4 vCPUs (Intel Xeon).", "Our DFT code, r²SCAN DFPT Γ-point phonons, permittivity and Born charges with their ground state (12 atoms, 128 k-points, further k-points of its own for the field's response): 30 s on 16 vCPUs (AMD EPYC).", "Our DFT code, r²SCAN DFPT Γ-point phonons with their ground state (12 atoms, 432 k-points): 62 s on 16 vCPUs (AMD EPYC).", "pydefect, finite-size charge corrections, 51 runs: 2 to 5 s each on 4 vCPUs, summing to 2.3 min.", "Our DFT code, r²SCAN single point, 8 runs (1 k-point): from 25 s (60 atoms) to 1.9 min (61 atoms, spin-polarised, charged cell) on 4 vCPUs (Intel Xeon), summing to 10 min.", "Its runs, timed or not, include those on the perfect crystal, and any on an element, but not those behind its hull of competing phases."]}}